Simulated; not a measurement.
{"formula": "LaIrPtP2", "space_group": "P4/nmm", "property": "plasma frequency and Fermi velocity", "method": {"name": "r²SCAN", "program": "The DFT code and BoltzTraP2 26.3.1", "known_error": "In our tests on 28 metals, its plasma frequencies missed the measured ones by 13% in the median and were mostly too high, most of all in the magnets Fe and FeSn, at 1.7 and 2.6 times the measured."}, "notes": ["BoltzTraP2 interpolated the bands from 288 irreducible k-points. The sums over the Fermi surface are at 300 K, without spin–orbit coupling. The plasma frequency is Drude's, unscreened. All electrons are taken to have one mean free path λ, which isn't calculated. Correlations that make electrons heavier are left out."], "structure": {"origin_choice": 2, "cell": {"a": 4.296, "c": 9.504}, "sites": [["La", "2c", 0.25, 0.25, 0.2563], ["Ir", "2c", 0.25, 0.25, 0.6074], ["Pt", "2a", 0.75, 0.25, 0], ["P", "2b", 0.75, 0.25, 0.5], ["P", "2c", 0.25, 0.25, 0.8588]], "relaxed_in": "r²SCAN", "starting_structure": "a calculated one from the Open Quantum Materials Database"}, "values": {"plasma_frequency_eV": 4.2, "rms_fermi_velocity_1e5_m_per_s": 5.57, "resistivity_times_mean_free_path_1e-16_ohm_m2": 16.3, "lowest_plasma_frequency_eV": 2.8, "highest_plasma_frequency_eV": 4.75, "resistivity_times_mean_free_path_along_best_axis_1e-16_ohm_m2": 12.6, "resistivity_times_mean_free_path_along_worst_axis_1e-16_ohm_m2": 39.5}, "ground_state": {"method": "r²SCAN", "program": "dft", "energy_above_hull_meV_per_atom": 60, "magnetic_order": "none"}, "notes_on_the_results": {"notes": ["The plasma frequency is 4.75 eV in the ab plane and 2.80 along c, with a root mean square of 4.20. On their own k-mesh, these sums have 0.38 states per eV and atom at the Fermi level.", "The resistivity times λ is 12.6 × 10⁻¹⁶ Ω m² in the ab plane and 39.5 along c, with a harmonic mean of 16.3."]}, "run_times": {"this_property": ["r²SCAN single point with band energies (10 atoms, 256 k-points, bands at 56 k-points): 20 s on 4 vCPUs (AMD EPYC).", "r²SCAN single point with band energies, 4 runs (10 atoms, 256 k-points): from 9 s (bands at 126 k-points) to 14 s (bands at 320 k-points) on 16 vCPUs (AMD EPYC), summing to 45 s.", "BoltzTraP2, band interpolation and Boltzmann transport, 3 runs (10 atoms, 5 bands): from 4 s (56 irreducible k-points) to 5 s (288 irreducible k-points) on 4 vCPUs (AMD EPYC), summing to 14 s.", "Together these used 14 vCPU-minutes."]}}